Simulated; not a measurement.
{"defect": "a dangling bond on O, backed by two Hf", "passivant": "H", "place": "1.4 Å into the amorphous HfO₂ from interface 2, monolayer WS₂ over amorphous HfO₂", "stack": "amorphous HfO₂ on monolayer WS₂", "series": ["one dangling bond's passivants (at H198, a dangling bond on O, backed by two Hf) in a stack of amorphous HfO₂ on monolayer WS₂, by the passivant", "H on the dangling bonds in a stack of amorphous HfO₂ on monolayer WS₂", "H, at the dangling bond that H198 leaves in a stack of amorphous HfO₂ on monolayer MoS₂, and in stacks of the same bonding, by the sheet's metal"], "model": "The clean cell has 198 atoms and is 12.7 × 11.0 Å in the plane. It repeats 6 Å of monolayer WS₂ and 13 Å of amorphous HfO₂, with no vacuum. The periodic stack alternates unstrained monolayer WS₂ with amorphous HfO₂, whose outermost O atoms are 11 Å apart, across van der Waals gaps. One S atom has a weak bond of 2.9 Å to an exposed Hf. The oxide's faces have 2.9 hydroxyl groups per nm². The oxide was melted and quenched alone, between flat walls, on the learned potential NEP89, and then annealed on the learned potential PET-MAD, while a restraint kept the film from polarising along the normal. This one was chosen from 8 that r²SCAN+rVV10 relaxed, by their energies, gaps, built-in fields and odd coordinations. It was made with Mo, of which W then replaced all. r²SCAN+rVV10 aged it by keeping whichever of 294 local disturbances lowered it without ordering the glass further, and relaxed its atoms and its period. It is one model of many possible local structures.", "method": "Plane-wave PAW DFT in our DFT code, with waves that fade out about a cutoff of 510 eV and end at 561, the one k-point (¼, ¼, ¼) and 0.01 eV of Gaussian smearing. The meta-GGA r²SCAN and the screened hybrid HSE06 each relaxed all the atoms, at a fixed lattice. In this stack r²SCAN has rVV10 and HSE06 has D3(BJ), and the others have no dispersion. In the model that corrects for periodic images, the sheet has its bulk crystal's permittivities over one layer's spacing, and a further 0.6 Å of vacuum, with smoothed edges, parts it from the insulator on each side. That width was fitted to the far atoms' potentials in 58 charged states of such stacks with glasses, and in five with h-BN. The learned potential PET-MAD, which knows no charge, relaxed 9 starts of the bare defect and 13 with the passivant, and proposed their forms. Rough neutral single points, and then the relaxed states' orbitals, suggested which charges could be stable with the Fermi level between about -1.3 and 3.7 eV on HSE06's scale below. No charge past ±4 was tried, nor past ±2 in a cell that differs from the clean one only by an O atom or an added H. r²SCAN relaxed the likeliest forms, and any that were built by rule, with the charge +1, 0 or −1 when bare and 0 with the passivant. In each charge that the passivated one held, it also relaxed any new form among the lowest two that another learned potential found from those forms and 32 or more distortions. HSE06 relaxed the lowest of them, and further starts. Each charge's lowest state was then solved again with a free spin and a search for lower electronic states. A charge counts only if it stays at the defect, and its periodic images are removed by this study's own solution of Komsa and Pasquarello's model for layered dielectrics. The single points are only of the charges that HSE06 holds. So small a cell can't show a shallow level. A layer's band edges are calculated apart, in the same functional on a k-mesh, and lined up by the potential at its inner atoms. They are the bulk material's, and lack a thin layer's confinement, though a monolayer's are those of the lone sheet. A crystal's have r²SCAN's shift from spin–orbit coupling, which nothing else has, and a glass's lie in the tails of its bands. No energy has vibrations or temperature.", "known_errors": "Against 10 measured activation energies of H₂'s reaction with dangling bonds and of the H's loss, with zero-point terms, HSE06 was 0.35 eV off on average (16% of their size). That missed our marks, but beat predicting no change between like cases. The others' mean misses were: HISS 0.36 eV (17%), r²SCAN 0.39 eV (18%). At the Si and Ge of a channel, its barriers counted from H₂ in the gas were on average 0.33 eV too low (21%), and its energies to free an H atom 0.48 eV too high (18%). Some of the measured barriers count from H₂ dissolved in the oxide, which could move that first error by 0.1 eV (6%) either way. Those are all in Si, SiGe, SiC or SiO₂, and no other material's, passivant's or step's energy was checked. r²SCAN's anharmonic X–H stretches were on average 2.6% from 12 measured ones, some of them on free surfaces. That failed our check, as it did no better between like cases than predicting no change. Against 10 measured levels of dangling bonds at Si and SiC under SiO₂, HSE06 was 0.58 eV off on average (28% of the gap). That failed our check, as it did no better between like cases than predicting no change. On Si its +1/0 levels were on average 0.31 eV too low (28%), and its 0/−1 levels 0.13 eV too high (12%). On SiC those of a C adatom over a second-layer C, which may not be the measured centre, were 2.01 eV too high (62%). Against 46 measured levels of main-group defects in bulk crystals, placed in the middle of such stacks' channels, HSE06 gave a value for 43, and was 0.13 eV off on average (7% of the gap). That missed our marks, but beat predicting no change between like cases. Against 24 measured levels of transition metals placed likewise, HSE06 was 0.18 eV off on average (13% of the gap). That passed our check. Against 9 measured levels in insulators, which are less surely assigned, HSE06 gave a value for 7, and was 0.54 eV off on average (8% of the insulator's calculated gap), mostly too low. That missed our marks, but beat predicting no change between like cases. Against 36 measured valence offsets at insulators, HSE06 was 0.73 eV off on average (36% of their size), mostly too low. That missed our marks, but beat predicting no change between like cases. HSE06's isotropic hyperfine couplings were a median of 22% from 9 measured ones. That missed our marks, but beat predicting no change between like cases. A 4×4 k-mesh moved r²SCAN's formation energies of seven defects by up to 0.03 eV (about 1%) in a stack on Si that is 12 Å wide, and a Si vacancy's by 0.18 eV (about 5%) in one of 11 Å. The search for forms had one round unless the method says two, and it can miss a lower one, above all in a glass. After one round, a harder search put some charge over 0.1 eV lower in r²SCAN in 18 of 70 random defects, by 0.55 eV on average (19% of those formation energies) and up to 1.3. After two, a third round did so in 8 of 50 others, by 0.47 eV on average (23% of those formation energies) and up to 1.0. A state with fewer than two unpaired electrons had our DFT code's light search for lower electronic states, and its standard one lowered none of 180 such states. In 139 defects, VASP's r²SCAN levels on the same structures differed by 0.02 eV on average (0.8% of the first layer's HSE06 gap). In 73 cases drawn at random, a wider search from another seed found a passivated form over 0.1 eV lower in r²SCAN for 21, by up to 3.44 eV (74% of its binding energy). In 69 cases, VASP's r²SCAN binding energy on the same structures differed by 0.03 eV on average (0.5%).", "notes": ["The passivated site is the clean stack's own, which was built round this H.", "In each charge the search preferred forms in which the passivant stays as a cap on that atom. One with other bonds can be lower.", "The lone interstitial: In HSE06's charge +1 it brings the new bonds Hf80–O147 and O187–H199.", "Bare: The defect may have further levels in its own layer's wider gap, since a charge whose orbital lies in the bands of monolayer WS₂ can't be kept on it here.", "Bare: At a level outside the gap of monolayer WS₂, one of the two charges would in time give its carrier to those bands. It stays at the defect here, since this thin cell's gap is wider or its own atoms hold it.", "With the passivant: No other charge was run, as no form had an orbital at the defect that could take one in that range. This cell can't show a shallow level.", "With the passivant: The defect may have further levels in its own layer's wider gap, since a charge whose orbital lies in the bands of monolayer WS₂ can't be kept on it here."], "conventions": "Edges, levels and orbitals count from each functional's own valence edge of monolayer WS₂, where that layer comes nearest to the bare defect, though a lone interstitial inside that layer counts from the edge at its own place. A built-in field makes that edge vary with depth, which moves any energy that changes the charge. A binding energy is what it takes to remove the passivant, and a reaction energy is negative where passivation gives energy off. An energy at an edge or at mid-gap has the Fermi level there in monolayer WS₂, and each defect in its lowest held charge. Atoms keep their numbers in the clean stack, added ones follow those, and z runs across the layers. Each near atom is at its periodic image nearest the defect, so a bond may cross the cell's edge. An IAO charge is an atom's charge in our DFT code's intrinsic atomic orbitals.", "band_edges_eV": {"HSE06": {"monolayer WS₂": {"valence": 0.0, "conduction": 2.07}, "amorphous HfO₂": {"valence": -1.34, "conduction": 4.22}}, "HISS": {"monolayer WS₂": {"valence": 0.0, "conduction": 2.15}, "amorphous HfO₂": {"valence": -1.78, "conduction": 4.58}}, "TASK": {"monolayer WS₂": {"valence": 0.0, "conduction": 1.78}, "amorphous HfO₂": {"valence": -0.77, "conduction": 4.55}}, "r²SCAN": {"monolayer WS₂": {"valence": 0.0, "conduction": 1.71}, "amorphous HfO₂": {"valence": -0.86, "conduction": 3.56}}}, "binding_energy_eV": {"against a free H atom": {"with both in charge 0": {"HSE06": 5.4, "HISS": 5.39, "r²SCAN": 5.26}, "at the valence edge": {"HSE06": 5.32, "HISS": 5.39, "r²SCAN": 4.96}, "at mid-gap": {"HSE06": 4.28, "HISS": 4.39, "r²SCAN": 4.1}, "at the conduction edge": {"HSE06": 3.25, "HISS": 3.31, "r²SCAN": 3.25}}, "against interstitial H, as found at one place 5.6 Å into the amorphous HfO₂": {"at the valence edge, where HSE06 gives that the charge +1": {"HSE06": 0.84, "r²SCAN": 0.8}, "at mid-gap, where HSE06 gives that the charge +1": {"HSE06": 0.84, "r²SCAN": 0.8}, "at the conduction edge, where HSE06 gives that the charge +1": {"HSE06": 0.84, "r²SCAN": 0.8}}}, "reaction_energy_at_mid-gap_eV": {"exchanging atoms with H₂ molecules": {"HSE06": -2.02, "HISS": -2.13, "r²SCAN": -1.77}}, "effect on the gap of monolayer WS₂": {"bare, it has the charge −1 across the gap, as a fixed charge or an ionised acceptor; with the passivant, it is neutral across the gap": ["HSE06", "r²SCAN"], "bare, it has a deep level in the gap; with the passivant, it is neutral across the gap": ["HISS"]}, "lowest_held_charges_as_the_Fermi_level_rises_through_that_gap": {"bare": {"HSE06": ["−1"], "HISS": ["0", "−1"], "TASK": ["−1"], "r²SCAN": ["−1"]}, "passivated": {"HSE06": ["0"], "HISS": ["0"], "r²SCAN": ["0"]}}, "charge_transition_levels_eV": {"bare": {"0/−1": {"HSE06": -0.08, "HISS": 0.07, "TASK": -0.34, "r²SCAN": -0.3}}, "passivated": "No deep level was found."}, "agreement_of_the_functionals": {"spread_of_the_binding_energy_at_mid-gap": "0.29 eV, or 7% of HSE06's binding energy", "all_give_the_reaction_with_the_elements_one_sign": true, "all_give_one_effect_on_the_gap": false}, "bare_at_mid-gap_in_HSE06": [{"charge": "−1", "net_spin_moment_mu_B": 0, "atoms": [{"atom": "O97", "bonds_angstrom": {"Hf81": 1.969, "Hf78": 1.99}, "bond_angles_degrees": [116.6], "iao_charge": -0.78, "iao_charge_in_the_clean_stack": -0.79}], "largest_move_of_a_host_atom_angstrom": {"within 5 Å": 0.26, "beyond": 0.15}, "localised_orbitals": [{"eV": -0.92, "spin": "both", "filling": 1.0, "share_on_the_near_atoms": 0.64, "largest_shares": {"O97": 0.27, "O156": 0.23, "O114": 0.09, "O147": 0.05}}], "included_correction_for_periodic_images_eV": 0.06}], "passivated_in_HSE06": [{"charge": "0", "net_spin_moment_mu_B": 0, "atoms": [{"atom": "O97", "bonds_angstrom": {"H198": 0.96, "Hf81": 2.094, "Hf78": 2.239}, "bond_angles_degrees": [107.0, 113.2, 127.4], "iao_charge": -0.79, "iao_charge_in_the_clean_stack": -0.79}, {"atom": "H198", "bonds_angstrom": {"O97": 0.96}, "iao_charge": 0.39, "iao_charge_in_the_clean_stack": 0.39}], "distances_across_the_defect_angstrom": {"O97–H198": 0.96}, "largest_move_of_a_host_atom_angstrom": {"within 5 Å": 0.03, "beyond": 0.03}, "included_correction_for_periodic_images_eV": 0.0, "near_atoms_angstrom": {"O97": [-0.19, 0.39, -0.2], "H198": [0.19, -0.39, 0.2], "O156": [-1.53, -1.83, -0.29], "Hf81": [0.83, 1.85, -1.32], "Hf78": [-2.15, -0.19, -1.1], "S34": [-0.11, -1.16, 2.73], "O96": [-1.51, 1.68, -1.95], "O165": [2.48, -1.2, -1.28], "H196": [-0.45, 3.12, 0.78], "O189": [-0.35, 3.25, -0.16], "O111": [-1.54, -0.73, -2.91], "S44": [1.47, 1.59, 2.7], "O163": [0.65, 0.92, -3.3], "O147": [2.64, 1.25, -2.0], "S37": [-1.71, 1.6, 2.71], "O177": [0.83, -1.99, -2.98], "O101": [-3.69, 0.82, 0.09], "Hf68": [1.87, -3.18, -1.4], "O125": [0.39, -3.99, -0.24]}}], "hydrogen's_vibrations_in_r²SCAN": {"charge": "0", "stretches_with_only_that_bond's_atoms_moving_per_cm": [{"bond": "O97–H198", "length_angstrom": 0.964, "with_H": {"harmonic": 3766, "anharmonic_fundamental": 3590}, "with_D": {"harmonic": 2742, "anharmonic_fundamental": 2648}}], "harmonic_modes_of_its_H_with_all_other_atoms_held_per_cm": [514, 717, 3659], "their_zero_point_energy_eV": {"H": 0.303, "D": 0.214}}, "run_times": ["r²SCAN relaxation in our DFT code, 43 runs (197 to 199 atoms): 143 to 2,231 s each on 16 vCPUs (AMD EPYC, AMD EPYC 9755, AMD EPYC 9R45, Intel Xeon).", "search of the defect's forms with the learned potential PET-MAD, 4 runs (197 to 199 atoms): 154 to 330 s each on 16 vCPUs (AMD EPYC, Intel Xeon).", "r²SCAN single point with a search for lower states in our DFT code, 8 runs (197 to 199 atoms): 217 to 680 s each on 16 vCPUs (AMD EPYC, Intel Xeon, Intel Xeon 6975P-C).", "r²SCAN rough single points on the proposed forms in our DFT code, 9 runs (197 to 199 atoms): 91 to 229 s each on 16 vCPUs (AMD EPYC, Intel Xeon).", "HSE06 relaxation in our DFT code, 3 runs (198 to 199 atoms): 903 to 1,190 s each on 16 vCPUs (AMD EPYC, Intel Xeon).", "HSE06 single point with a search for lower states in our DFT code, 3 runs (197 to 198 atoms): 55 to 60 s each on one H200.", "HSE06 relaxation in our DFT code, 2 runs (197 to 198 atoms): 26 to 67 s each on one H100.", "HSE06 relaxation in our DFT code, 2 runs (197 atoms): 25 to 69 s each on one H200.", "HISS single point with a search for lower states in our DFT code, 3 runs (197 to 198 atoms): 75 to 93 s each on one H100.", "HISS single point with a search for lower states in our DFT code (197 atoms): 75 s on one H200.", "TASK single point with a search for lower states in our DFT code, 3 runs (197 to 198 atoms): 349 to 727 s each on 16 vCPUs (AMD EPYC).", "relaxations with a learned potential, and not DFT, 7 runs (198 to 199 atoms): 5 to 16 s each on one shared H100.", "r²SCAN single point with a search for lower states in our DFT code (198 atoms): 16 s on one H100.", "HSE06 single point with a search for lower states in our DFT code (198 atoms): 55 s on one H100.", "r²SCAN displacements of hydrogen in our DFT code (198 atoms): 1,658 s on 16 vCPUs (Intel Xeon).", "HSE06 relaxation in our DFT code (199 atoms): 1,701 s on 32 vCPUs (Intel Xeon).", "HSE06 single point with a search for lower states in our DFT code, 3 runs (199 atoms): 1,543 to 4,589 s each on 32 vCPUs (Intel Xeon).", "r²SCAN relaxation in our DFT code (198 atoms): 15 s on one H100."]}